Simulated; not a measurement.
{"formula": "KCoF3", "space_group": "Pm-3m", "property": "the electronic permittivity and Born charges in a chosen functional, on the same structure", "method": {"name": "the electrons' response, starting from the crystal as relaxed in r²SCAN+U (U = 2.3 eV on Co)", "program": "our DFT code", "settings": {"functional": "hse06"}, "run_in": "HSE06", "as_run": ["Our DFT code calculated the response to a field by perturbation theory in HSE06, on the structure from r²SCAN+U, in its magnetic order and averaged over that order's domains."], "by_quantity": ["birefringence: HSE06, on the structure from r²SCAN+U, of the electrons alone, at long wavelengths; in size", "electronic permittivity: HSE06, on the structure from r²SCAN+U", "refractive index: HSE06, on the structure from r²SCAN+U, of the electrons alone, at long wavelengths"], "in_general": "Perturbation theory in the chosen functional, with no U, gives the electrons' response to a uniform field, with local fields and exchange and correlation. The structure and magnetic order stay the ground state's, so a difference between functionals is the electrons' alone. Against about 20 crystals' measurements, the mean permittivity in PBEsol was typically 10% high, in r²SCAN 4% high and in HSE06 2% off, more at narrow gaps. Our DFT code, or in a repeat VASP, gives the permittivity and the Born charges, and our own scripts impose the crystal's symmetry and the charges' sum rule, and take square roots for the indices."}, "structure": {"cell": {"a": 4.064}, "sites": [["K", "1a", 0, 0, 0], ["Co", "1b", 0.5, 0.5, 0.5], ["F", "3c", 0, 0.5, 0.5]], "relaxed_in": "r²SCAN+U (U = 2.3 eV on Co)", "starting_structure": "a measured one from the Crystallography Open Database"}, "values": {"electronic_permittivity_in_HSE06": 2.25, "refractive_index_in_HSE06": 1.5, "birefringence_in_HSE06": 0}, "notes_on_the_results": {"notes": ["Our DFT code calculated the response to a field by perturbation theory in HSE06, on the structure from r²SCAN+U, in its magnetic order and averaged over that order's domains.", "Electronic permittivity ε∞, with the ions held: 2.25. Well below the gap and above the vibrations, the mean gives a refractive index of 1.500.", "Born charges in e, as means over directions: K +1.20, Co +2.25, F −1.15 (principal values −1.77, −0.84 and −0.84)."]}, "run_times": {"this_calculation": ["Our DFT code, HSE06 single point (10 atoms, 16 k-points, spin-polarised): 10 s on 16 vCPUs (AMD EPYC).", "Our DFT code, HSE06 DFPT permittivity and Born charges with their ground state (10 atoms, 16 k-points, spin-polarised): 64 s on 16 vCPUs (AMD EPYC).", "Together these used 20 vCPU-minutes."]}}